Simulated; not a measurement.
{"material": "Pd(001) on MgSiN₂(100) (β-NaFeO₂ structure)", "family": "metal films on covalent crystals", "design": {"metal": "Pd(001)", "substrate": "MgSiN2(100)"}, "interface": "Pd(001) on MgSiN₂(100) (β-NaFeO₂ structure)", "metal_structure": "fcc", "model": "A clean film on a clean face, at 0 K. It is strained to a common cell with at least six of its atoms to a layer, and never to a smaller one or a multiple of that, even where the two lattices match, so it usually meets the face at many different sites. The work of adhesion is the work to part them, or twice the metal's surface energy if that is less. The contact angle follows from it by the Young–Dupré equation.", "method": "r²SCAN+rVV10 with PAW at 450 eV, in the DFT code. The learned potential PET-MAD searched for the face's reconstruction and the film's placing, and DFT relaxed the lowest that it found, with the ceramic's lower half held and the film's outer layers rigid. There is no dipole correction. Each material's crystal and surface energy, and an insulator's band edges, were calculated once beforehand, and aren't among this design's timed runs.", "check_against_measurements": {"summary": "This method failed its check. The work of adhesion was compared with published wetting, mostly read at second hand. Nearly all is of liquid drops, whose works were divided by 0.78, the median ratio of the liquids' measured tensions to the calculated surface energies. On 27 pairs, changes were 0.65 J/m² off, where 0.45 was allowed and predicting none gives 0.61, and the values were 0.7 J/m² too high on average, perhaps because the measured faces were oxidised. Changes of metal on one crystal were 0.44 off, against 0.70, and changes of crystal 0.92, against 0.36. The angle was not scored, and the height and the barrier are unchecked. Only six of the listed crystals were compared, and no film of Sb, Bi or a compound.", "properties": {}}, "caution": "Some of these results are doubtful; see the notes after them.", "work_of_adhesion_J_per_m2": 2.35, "work_to_part_J_per_m2": 2.35, "work_to_part_before_sides_relax_J_per_m2": 3.17, "work_to_part_by_PET_MAD_J_per_m2": 1.88, "given_back_as_sides_relax_J_per_m2": {"film": 0.23, "ceramic": 0.6}, "contact_angle_degrees": 83, "metal_surface_energy_J_per_m2": 2.1, "ceramic_surface_energy_mean_of_both_faces_J_per_m2": 2.28, "first_layer_above_highest_ceramic_atom_angstrom": 1.88, "first_layer_to_nearest_ceramic_atom": {"Pd–N": {"least_angstrom": 2.03, "mean_angstrom": 2.61, "film_atoms": 13, "film_atoms_near_the_least": 6, "near_means_within_angstrom": 0.35}, "Pd–Mg": {"least_angstrom": 2.59, "mean_angstrom": 3.02, "film_atoms": 13, "film_atoms_near_the_least": 7, "near_means_within_angstrom": 0.35}, "Pd–Si": {"least_angstrom": 2.31, "mean_angstrom": 2.92, "film_atoms": 13, "film_atoms_near_the_least": 4, "near_means_within_angstrom": 0.35}}, "in_the_top_angstrom_of_a_cell_of_the_bare_face": "3 N, 2 Mg and 2 Si", "area_angstrom2": 96.2, "film_principal_strains": [0.0454, -0.0647], "angle_as_laid_between_film_shortest_in_plane_bond_and_face_shortest_repeat_degrees": 20.3, "k_mesh": [3, 2, 1], "electron_barrier_with_HSE06_edges_eV": 3.62, "ceramic_HSE06_gap_on_its_mesh_eV": 5.58, "barrier_range_over_the_middle_atoms_eV": 0.6, "barrier_definition": "The bulk's HSE06 conduction edge, lined up on the electrostatic potential at the slab's middle atoms, less the slab's r²SCAN+rVV10 Fermi level. The range is the span of those atoms' line-ups. That span is between single sites of a thin, relaxed slab, and isn't the mean's error. In 173 test designs the innermost atoms alone moved the mean by at most about 0.25 eV.", "bulk_HSE06_and_r2SCAN_edges_seconds_on_16_CPUs": 57, "crystals": ["MgSiN₂ is indexed in Pna21, with a = 5.263 Å, b = 6.444 Å, c = 4.979 Å, as DFT relaxed it. It started from the Materials Project's entry mp-3677, which PET-MAD relaxed first."], "structure_relaxed_by_PET_MAD": {"cell_angstrom": [[-6.444, 4.979, 0.0], [-6.444, -9.957, 0.0], [0.0, 0.0, 28.003]], "elements": ["N", "N", "N", "Mg", "Mg", "Mg", "Si", "Si", "Si", "N", "N", "N", "N", "N", "N", "Si", "Si", "Si", "Mg", "Mg", "Mg", "N", "N", "N", "N", "N", "N", "Mg", "Mg", "Mg", "Si", "Si", "Si", "N", "N", "N", "N", "N", "N", "Si", "Si", "Si", "Mg", "Mg", "Mg", "N", "N", "N", "N", "N", "N", "Mg", "Mg", "Mg", "Si", "Si", "Si", "N", "N", "N", "N", "N", "N", "Si", "Si", "Si", "Mg", "Mg", "Mg", "N", "N", "N", "N", "N", "N", "Mg", "Mg", "Mg", "Si", "Si", "Si", "N", "N", "N", "N", "N", "N", "Si", "Si", "Si", "Mg", "Mg", "Mg", "N", "N", "N", "Pd", "Pd", "Pd", "Pd", "Pd", "Pd", "Pd", "Pd", "Pd", "Pd", "Pd", "Pd", "Pd", "Pd", "Pd", "Pd", "Pd", "Pd", "Pd", "Pd", "Pd", "Pd", "Pd", "Pd", "Pd", "Pd", "Pd", "Pd", "Pd", "Pd", "Pd", "Pd", "Pd", "Pd", "Pd", "Pd", "Pd", "Pd", "Pd", "Pd", "Pd", "Pd", "Pd", "Pd", "Pd", "Pd", "Pd", "Pd", "Pd", "Pd", "Pd", "Pd"], "positions_angstrom": [[-5.499, -5.445, 5.5], [-11.943, -5.445, 5.5], [-5.499, -0.466, 5.5], [-5.625, -7.455, 5.537], [-5.625, 2.503, 5.537], [-5.625, -2.476, 5.537], [-8.925, -2.378, 6.056], [-8.925, -7.356, 6.056], [-2.481, -2.378, 6.056], [-9.052, -0.76, 5.852], [-9.052, -5.739, 5.852], [-2.608, -0.76, 5.852], [-10.311, -3.265, 6.28], [-3.867, 1.714, 6.28], [-3.867, -3.265, 6.28], [-10.567, -5.024, 6.349], [-4.124, -0.045, 6.349], [-4.124, -5.024, 6.349], [-7.215, -0.059, 6.391], [-7.215, -5.037, 6.391], [-0.771, -0.059, 6.391], [-7.428, -2.954, 6.592], [-7.428, -7.933, 6.592], [-7.428, 2.024, 6.592], [-4.21, -5.403, 8.116], [-10.654, -5.403, 8.116], [-4.21, -0.424, 8.116], [-10.506, -2.541, 8.281], [-4.063, 2.438, 8.281], [-4.063, -2.541, 8.281], [-7.239, -2.474, 8.318], [-7.239, -7.452, 8.318], [-7.239, 2.505, 8.318], [-7.064, -0.756, 8.411], [-7.064, -5.734, 8.411], [-0.62, -0.756, 8.411], [-5.841, -8.23, 8.925], [-5.841, 1.727, 8.925], [-5.841, -3.252, 8.925], [-12.079, -4.978, 9.025], [-5.635, 0.001, 9.025], [-5.635, -4.978, 9.025], [-8.874, -0.06, 9.099], [-8.874, -5.038, 9.099], [-2.43, -0.06, 9.099], [-8.664, -2.935, 9.228], [-8.664, -7.914, 9.228], [-2.22, -2.935, 9.228], [-5.454, -5.408, 10.722], [-11.9, -5.418, 10.725], [-5.455, -0.439, 10.723], [-5.668, -7.514, 10.855], [-5.644, 2.428, 10.869], [-5.655, -2.54, 10.883], [-8.864, -2.484, 10.937], [-8.864, -7.474, 10.929], [-2.412, -2.483, 10.945], [-9.066, -0.759, 11.046], [-9.062, -5.745, 11.033], [-2.596, -0.758, 11.043], [-10.3, -3.24, 11.54], [-3.838, 1.712, 11.556], [-3.838, -3.235, 11.581], [-10.481, -4.966, 11.642], [-4.033, -0.021, 11.663], [-4.042, -4.958, 11.665], [-7.267, -0.045, 11.738], [-7.249, -5.046, 11.733], [-0.793, -0.068, 11.764], [-7.445, -2.942, 11.876], [-7.441, -7.905, 11.858], [-7.418, 2.068, 11.864], [-4.284, -5.38, 13.356], [-10.664, -5.424, 13.336], [-4.23, -0.546, 13.346], [-10.56, -2.488, 13.496], [-3.994, 2.468, 13.512], [-4.032, -2.664, 13.65], [-7.313, -2.471, 13.58], [-7.329, -7.488, 13.574], [-7.254, 2.406, 13.59], [-7.068, -0.763, 13.651], [-7.135, -5.756, 13.688], [-0.608, -0.833, 13.749], [-5.879, -8.27, 14.135], [-5.759, 1.695, 14.14], [-5.943, -3.291, 14.293], [-12.046, -4.988, 14.286], [-5.64, -0.028, 14.216], [-5.706, -5.01, 14.299], [-8.911, -0.28, 14.589], [-8.903, -4.888, 14.377], [-2.464, -0.105, 14.358], [-8.799, -2.798, 14.375], [-8.726, -8.038, 14.369], [-2.192, -3.147, 14.421], [-15.264, -3.128, 16.4], [-12.529, -3.214, 16.262], [-10.586, -5.118, 16.421], [-14.181, -0.589, 16.639], [-16.096, -5.903, 16.7], [-13.37, -5.765, 16.209], [-11.57, -7.797, 16.23], [-16.945, -8.469, 16.659], [-14.358, -8.304, 16.34], [-18.724, -5.347, 16.498], [-11.474, -0.905, 16.36], [-15.752, -12.553, 16.371], [-19.499, -7.959, 16.378], [-15.941, -1.551, 18.534], [-13.417, -2.299, 18.582], [-10.948, -3.084, 18.49], [-8.485, -3.879, 18.57], [-16.915, -4.132, 18.506], [-14.405, -4.87, 18.542], [-12.017, -5.877, 18.548], [-17.903, -6.865, 18.61], [-15.382, -7.623, 18.674], [-12.971, -8.522, 18.56], [-18.85, -9.552, 18.572], [-16.36, -10.373, 18.526], [-13.969, -11.218, 18.428], [-15.172, -3.268, 20.557], [-12.693, -4.034, 20.557], [-10.215, -4.8, 20.557], [-14.18, -0.588, 20.557], [-16.163, -5.949, 20.557], [-13.684, -6.715, 20.557], [-11.206, -7.481, 20.557], [-17.154, -8.63, 20.557], [-14.676, -9.396, 20.557], [-18.641, -5.183, 20.557], [-11.702, -1.354, 20.557], [-15.667, -12.077, 20.557], [-19.633, -7.864, 20.557], [-15.915, -1.545, 22.503], [-13.437, -2.311, 22.503], [-10.958, -3.077, 22.503], [-8.48, -3.843, 22.503], [-16.906, -4.226, 22.503], [-14.428, -4.992, 22.503], [-11.95, -5.758, 22.503], [-17.898, -6.907, 22.503], [-15.419, -7.673, 22.503], [-12.941, -8.439, 22.503], [-18.889, -9.588, 22.503], [-16.411, -10.354, 22.503], [-13.932, -11.119, 22.503]]}, "structure_relaxed_by_DFT": {"cell_angstrom": [[-6.444, 4.979, 0.0], [-6.444, -9.957, 0.0], [0.0, 0.0, 28.003]], "elements": ["N", "N", "N", "Mg", "Mg", "Mg", "Si", "Si", "Si", "N", "N", "N", "N", "N", "N", "Si", "Si", "Si", "Mg", "Mg", "Mg", "N", "N", "N", "N", "N", "N", "Mg", "Mg", "Mg", "Si", "Si", "Si", "N", "N", "N", "N", "N", "N", "Si", "Si", "Si", "Mg", "Mg", "Mg", "N", "N", "N", "N", "N", "N", "Mg", "Mg", "Mg", "Si", "Si", "Si", "N", "N", "N", "N", "N", "N", "Si", "Si", "Si", "Mg", "Mg", "Mg", "N", "N", "N", "N", "N", "N", "Mg", "Mg", "Mg", "Si", "Si", "Si", "N", "N", "N", "N", "N", "N", "Si", "Si", "Si", "Mg", "Mg", "Mg", "N", "N", "N", "Pd", "Pd", "Pd", "Pd", "Pd", "Pd", "Pd", "Pd", "Pd", "Pd", "Pd", "Pd", "Pd", "Pd", "Pd", "Pd", "Pd", "Pd", "Pd", "Pd", "Pd", "Pd", "Pd", "Pd", "Pd", "Pd", "Pd", "Pd", "Pd", "Pd", "Pd", "Pd", "Pd", "Pd", "Pd", "Pd", "Pd", "Pd", "Pd", "Pd", "Pd", "Pd", "Pd", "Pd", "Pd", "Pd", "Pd", "Pd", "Pd", "Pd", "Pd", "Pd"], "positions_angstrom": [[-5.499, -5.445, 5.5], [-11.943, -5.445, 5.5], [-5.499, -0.466, 5.5], [-5.625, -7.455, 5.537], [-5.625, 2.503, 5.537], [-5.625, -2.476, 5.537], [-8.925, -2.378, 6.056], [-8.925, -7.356, 6.056], [-2.481, -2.378, 6.056], [-9.052, -0.76, 5.852], [-9.052, -5.739, 5.852], [-2.608, -0.76, 5.852], [-10.311, -3.265, 6.28], [-3.867, 1.714, 6.28], [-3.867, -3.265, 6.28], [-10.567, -5.024, 6.349], [-4.124, -0.045, 6.349], [-4.124, -5.024, 6.349], [-7.215, -0.059, 6.391], [-7.215, -5.037, 6.391], [-0.771, -0.059, 6.391], [-7.428, -2.954, 6.592], [-7.428, -7.933, 6.592], [-7.428, 2.024, 6.592], [-4.21, -5.403, 8.116], [-10.654, -5.403, 8.116], [-4.21, -0.424, 8.116], [-10.506, -2.541, 8.281], [-4.063, 2.438, 8.281], [-4.063, -2.541, 8.281], [-7.239, -2.474, 8.318], [-7.239, -7.452, 8.318], [-7.239, 2.505, 8.318], [-7.064, -0.756, 8.411], [-7.064, -5.734, 8.411], [-0.62, -0.756, 8.411], [-5.841, -8.23, 8.925], [-5.841, 1.727, 8.925], [-5.841, -3.252, 8.925], [-12.079, -4.978, 9.025], [-5.635, 0.001, 9.025], [-5.635, -4.978, 9.025], [-8.874, -0.06, 9.099], [-8.874, -5.038, 9.099], [-2.43, -0.06, 9.099], [-8.664, -2.935, 9.228], [-8.664, -7.914, 9.228], [-2.22, -2.935, 9.228], [-5.453, -5.415, 10.723], [-11.899, -5.422, 10.727], [-5.452, -0.444, 10.723], [-5.659, -7.513, 10.844], [-5.639, 2.432, 10.854], [-5.65, -2.539, 10.867], [-8.859, -2.484, 10.927], [-8.861, -7.472, 10.92], [-2.41, -2.483, 10.933], [-9.062, -0.759, 11.042], [-9.058, -5.743, 11.03], [-2.595, -0.757, 11.045], [-10.294, -3.241, 11.54], [-3.835, 1.716, 11.553], [-3.835, -3.236, 11.57], [-10.477, -4.968, 11.636], [-4.033, -0.018, 11.655], [-4.039, -4.961, 11.653], [-7.261, -0.042, 11.718], [-7.25, -5.04, 11.72], [-0.792, -0.065, 11.752], [-7.438, -2.944, 11.864], [-7.436, -7.91, 11.847], [-7.414, 2.061, 11.85], [-4.28, -5.393, 13.337], [-10.659, -5.435, 13.324], [-4.231, -0.541, 13.334], [-10.55, -2.491, 13.484], [-3.995, 2.462, 13.499], [-4.035, -2.648, 13.612], [-7.303, -2.468, 13.558], [-7.316, -7.485, 13.551], [-7.253, 2.414, 13.564], [-7.063, -0.758, 13.626], [-7.126, -5.754, 13.666], [-0.6, -0.829, 13.728], [-5.868, -8.27, 14.122], [-5.764, 1.698, 14.14], [-5.929, -3.287, 14.275], [-12.035, -4.99, 14.275], [-5.635, -0.028, 14.213], [-5.694, -5.007, 14.282], [-8.912, -0.257, 14.522], [-8.903, -4.901, 14.378], [-2.468, -0.117, 14.343], [-8.784, -2.809, 14.357], [-8.716, -8.038, 14.352], [-2.205, -3.128, 14.387], [-15.276, -3.149, 16.372], [-12.566, -3.201, 16.236], [-10.582, -5.056, 16.44], [-14.18, -0.614, 16.63], [-16.087, -5.918, 16.683], [-13.355, -5.764, 16.18], [-11.546, -7.785, 16.214], [-16.938, -8.476, 16.629], [-14.328, -8.315, 16.295], [-18.71, -5.329, 16.493], [-11.503, -0.894, 16.34], [-15.775, -12.479, 16.331], [-19.516, -7.953, 16.36], [-15.96, -1.565, 18.484], [-13.437, -2.322, 18.55], [-10.951, -3.07, 18.459], [-8.48, -3.858, 18.506], [-16.917, -4.155, 18.475], [-14.402, -4.88, 18.501], [-12.022, -5.88, 18.513], [-17.917, -6.9, 18.563], [-15.395, -7.644, 18.625], [-12.968, -8.491, 18.525], [-18.85, -9.554, 18.536], [-16.362, -10.384, 18.476], [-13.97, -11.199, 18.392], [-15.172, -3.272, 20.488], [-12.694, -4.038, 20.488], [-10.216, -4.804, 20.488], [-14.181, -0.592, 20.488], [-16.164, -5.953, 20.488], [-13.685, -6.719, 20.488], [-11.207, -7.485, 20.488], [-17.155, -8.634, 20.488], [-14.677, -9.4, 20.488], [-18.642, -5.187, 20.488], [-11.703, -1.357, 20.488], [-15.668, -12.081, 20.488], [-19.634, -7.868, 20.488], [-15.916, -1.549, 22.434], [-13.438, -2.315, 22.434], [-10.959, -3.081, 22.434], [-8.481, -3.847, 22.434], [-16.907, -4.23, 22.434], [-14.429, -4.996, 22.434], [-11.95, -5.762, 22.434], [-17.899, -6.911, 22.434], [-15.42, -7.676, 22.434], [-12.942, -8.442, 22.434], [-18.89, -9.591, 22.434], [-16.412, -10.357, 22.434], [-13.933, -11.123, 22.434]]}, "notes_on_the_results": {"warnings": ["The first layer's atoms have moved sideways against one another by 0.5 Å in rms, so that layer has turned or rearranged under the rest of the film, and the results are for that structure. In PET-MAD this placing takes 1.88 J/m² to part, against a median of 1.85 for all 16."]}, "run_times": ["search of a film's placings with PET-MAD (148 atoms): 158 s on 16 vCPUs (AMD EPYC).", "r²SCAN+rVV10 relaxation of a slab, 5 runs (52 to 148 atoms): 38 to 1,137 s each on 16 vCPUs (AMD EPYC, Intel Xeon).", "r²SCAN+rVV10 levels of a slab (148 atoms): 89 s on 16 vCPUs (AMD EPYC)."]}